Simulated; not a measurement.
{"formula": "CaRuF6", "space_group": "R-3", "property": "electronic permittivity and Born charges", "method": {"name": "HSE06 perturbation theory, with the ions held, on the structure from r²SCAN, in its magnetic order and averaged over that order's domains", "program": "dft", "known_error": "In our tests of HSE06 on 15 magnetic insulators, beside four in which it gave no value or didn't finish, the electronic permittivity was typically 6% from the measured one, and no crystal's mean error was much over 10%, except in two compounds of Eu, whose values were 20 and 51% too high, but no tested crystal had a moment on a 4d or 5d metal."}, "notes": ["The indices and the reflectance, at normal incidence, hold well below the gap and above the vibrations, and the polarisability is by Clausius and Mossotti's relation. A single permittivity is a mean over directions, and the single index and the reflectance follow from the mean electronic permittivity. The principal indices are listed lowest first, and the birefringence is their spread.", "Tensors have x along a and y in the plane of a and b, and a Born tensor is that of the atom at its site's listed position, with a row for each direction of the field.", "The structure's stability wasn't tested in HSE06.", "The remaining notes are on the crystal's structure and ground state.", "r²SCAN can choose the wrong magnetic order, or give one to a crystal that really has none."], "caution": "Some of these results are doubtful; see the notes after them.", "values": {"electronic_permittivity": 2.28, "refractive_index": 1.51, "principal_refractive_indices": [1.503, 1.503, 1.523], "birefringence": 0.02, "reflectance_below_the_gap": 0.041, "electronic_polarisability_Å3_per_formula_unit": 8.54, "electronic_permittivity_tensor": [[2.26, 0, 0], [0, 2.26, 0], [0, 0, 2.32]], "born_charges_e": [{"site": "Ca", "mean": 2.67, "tensor": [[2.56, -0.37, 0], [0.37, 2.56, 0], [0, 0, 2.9]]}, {"site": "Ru", "mean": 3.85, "tensor": [[3.82, 0.2, 0], [-0.2, 3.82, 0], [0, 0, 3.92]]}, {"site": "F", "mean": -1.09, "tensor": [[-1.05, -0.47, 0.57], [-0.52, -1.08, 0.59], [0.57, 0.53, -1.14]]}]}, "structure": {"cell": {"a": 5.289, "c": 14.831}, "sites": [["Ca", "3a", 0, 0, 0], ["Ru", "3b", 0, 0, 0.5], ["F", "18f", 0.0332, 0.3813, 0.2434]], "relaxed_in": "r²SCAN", "starting_structure": "a calculated one, made by putting other elements into a structure from the Materials Project or the Crystallography Open Database and relaxing it with the learned potential PET-OMat"}, "ground_state": {"method": "r²SCAN", "program": "dft", "energy_above_hull_meV_per_atom": 0, "magnetic_order": "ferromagnetic", "kind_of_order_is_decided_in_this_method": false}, "notes_on_the_results": {"notes": ["Where the gap without exact exchange is narrow or closed, as it is here, HSE06's electronic permittivity can be far off.", "The remaining notes are on the crystal's structure and ground state.", "The magnetic order is undecided, since the lowest states are too close to rank with confidence.", "A distortion to a lower symmetry strains the crystal by up to 0.8% and shifts atoms by up to 0.03 Å, which is averaged out in the structure that is given.", "Without a U, the gap in r²SCAN of a compound with moments on an open d shell can be several times too narrow.", "The ground state leaves out spin–orbit coupling, which is strong on Ru, and can change or remove the moments, and with them the order and any gap."]}, "run_times": {"this_property": ["HSE06 single point (8 atoms, 4×4×4 k-mesh, spin-polarised): 40 s on 16 vCPUs (Intel Xeon).", "HSE06 DFPT permittivity and Born charges with their ground state (8 atoms, 4×4×4 k-mesh, further k-points of its own for the field's response, spin-polarised): 8.4 min on 16 vCPUs (Intel Xeon).", "Together these used 2.4 vCPU-hours."]}}